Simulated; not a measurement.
{"series": "the O 1s line of O that is bonded to two Hf and one Al at an interface, from that of the amorphous Al₂O₃ there, by the stack", "what_changes": "the stack, and the atom's own place and strain", "about": "These values are gathered from the members' own records, and the series may have further members that aren't given here. A pair of members is compared in the methods that have both. The methods disagree on it if two put it in opposite orders, each by more than any stated margin, and it's otherwise too close to tell if one is within that margin. Signs are counted likewise. A percentage is null where the mean size is within the margin. Agreement between methods doesn't show that they're right.", "quantities": [{"quantity": "its shift, in eV", "methods_and_checks": [{"for": ["O240 in a stack of orthorhombic HfO₂(100) on amorphous Al₂O₃, at interface 2"], "about": "XPS binding energies by ΔSCF in VASP 6.6.1, with plane waves to 420 eV and PAW potentials, in the screened hybrid HSE06, the meta-GGA r²SCAN and the GGA PBEsol, each self-consistent. A binding energy is the total energy with one core electron taken from one atom, less the ground state's, with the atoms held. The valence electrons relax about the hole. The hole is spherical and has no spin, and the other core electrons are frozen, so there are no multiplets, spin–orbit splittings, satellites or widths. The structures were relaxed beforehand in our DFT code's HSE06. The runs have the one k-point (¼, ¼, ¼). The electron leaves the cell, and the hole's periodic images are removed by this study's own solution of Komsa and Pasquarello's model, with the layers' calculated optical permittivities. That leaves a lone hole at its nearest interface, with the thick layer on each side going on for ever, and with any layer of under 8.5 Å between them as it is. No layer has free carriers. Each binding energy is calculated as a difference from the same line in a gas, and put on an absolute scale by the measured O 1s at 539.9 eV in H₂O (as given in Huang, J. Chem. Theory Comput., 20, 7990, 2024). A shift uses no measured value. The valence edge of orthorhombic HfO₂ is its bulk's, at the layer's middle in the clean stack, in each functional's own bands, and a crystal's includes spin–orbit coupling. Its distance from this cell's last filled level is our DFT code's, with r²SCAN's for PBEsol. A measurement from the Fermi level is higher by that level's height over the edge. Against measurements, this study's HSE06 values (r²SCAN's at metals) were off on average by 0.32 eV (28.4%) in 55 shifts of atoms at interfaces or defects (with the right sign in 50 of the 51 of 0.3 eV or more), 0.33 eV (12.1%) in 16 shifts between layers (with the right sign in 16 of the 16 of 0.3 eV or more) and 0.42 eV (42% of a typical shift of 1 eV) in 38 lines counted from another element's or from a metal's Fermi level. Our marks are 25% with nine right signs in ten for each of the first two groups, and 0.5 eV for the third. By those, the first misses. Without GeO₂'s values, whose miss led us to change Ge's PAW file, the first group was 0.29 eV (26.6%) off, and the first misses. 49 more measured values have no calculated one. A measured peak's assignment to a bonding is itself often inferred, and some were measured on another shell, as Ga's and Ge's 3d. Of the shifts in the first two groups, O's 12 were 0.50 eV (32.1%) off. As a test of the frozen core, HSE06's shifts between gas molecules were set against all-electron ΔSCF in PySCF: O 1s was, on average over 15 shifts, 0.02 eV (1%) off. Each value is one atom's, in one small model, and atoms of one bonding differ by a few tenths of an eV in a glass. The core is frozen but for the hole."}, {"for": ["O74 in a stack of amorphous HfO₂ on amorphous Al₂O₃, 0.2 Å into the amorphous Al₂O₃ from interface 1"], "about": "XPS binding energies by ΔSCF in VASP 6.6.1, with plane waves to 420 eV and PAW potentials, in the screened hybrid HSE06, the meta-GGA r²SCAN and the GGA PBEsol, each self-consistent. A binding energy is the total energy with one core electron taken from one atom, less the ground state's, with the atoms held. The valence electrons relax about the hole. The hole is spherical and has no spin, and the other core electrons are frozen, so there are no multiplets, spin–orbit splittings, satellites or widths. The structures were relaxed beforehand in our DFT code's HSE06. The runs have the one k-point (¼, ¼, ¼). The electron leaves the cell, and the hole's periodic images are removed by this study's own solution of Komsa and Pasquarello's model, with the layers' calculated optical permittivities. That leaves a lone hole at its nearest interface, with the thick layer on each side going on for ever, and with any layer of under 8.5 Å between them as it is. No layer has free carriers. Each binding energy is calculated as a difference from the same line in a gas, and put on an absolute scale by the measured O 1s at 539.9 eV in H₂O (as given in Huang, J. Chem. Theory Comput., 20, 7990, 2024). A shift uses no measured value. The valence edge of amorphous HfO₂ is its bulk's, at the layer's middle in the clean stack, in each functional's own bands, and a crystal's includes spin–orbit coupling. Its distance from this cell's last filled level is our DFT code's, with r²SCAN's for PBEsol. A measurement from the Fermi level is higher by that level's height over the edge. Against measurements, this study's HSE06 values (r²SCAN's at metals) were off on average by 0.32 eV (28.4%) in 55 shifts of atoms at interfaces or defects (with the right sign in 50 of the 51 of 0.3 eV or more), 0.33 eV (12.1%) in 16 shifts between layers (with the right sign in 16 of the 16 of 0.3 eV or more) and 0.42 eV (42% of a typical shift of 1 eV) in 38 lines counted from another element's or from a metal's Fermi level. Our marks are 25% with nine right signs in ten for each of the first two groups, and 0.5 eV for the third. By those, the first misses. Without GeO₂'s values, whose miss led us to change Ge's PAW file, the first group was 0.29 eV (26.6%) off, and the first misses. 49 more measured values have no calculated one. A measured peak's assignment to a bonding is itself often inferred, and some were measured on another shell, as Ga's and Ge's 3d. Of the shifts in the first two groups, O's 12 were 0.50 eV (32.1%) off. As a test of the frozen core, HSE06's shifts between gas molecules were set against all-electron ΔSCF in PySCF: O 1s was, on average over 15 shifts, 0.02 eV (1%) off. Each value is one atom's, in one small model, and atoms of one bonding differ by a few tenths of an eV in a glass. The core is frozen but for the hole."}], "members": [{"member": "O240 in a stack of orthorhombic HfO₂(100) on amorphous Al₂O₃, at interface 2", "HSE06": -0.83, "r²SCAN": -0.86, "PBEsol": -0.8}, {"member": "O74 in a stack of amorphous HfO₂ on amorphous Al₂O₃, 0.2 Å into the amorphous Al₂O₃ from interface 1", "HSE06": -0.65, "r²SCAN": -0.7, "PBEsol": -0.62}], "agreement": {"margin": 0.1, "all methods": {"on_each_member's_sign": {"agree": 2, "disagree": 0}, "on_each_pair's_order": {"agree": 1, "disagree": 0}}, "r²SCAN against HSE06": {"on_each_member's_sign": {"agree": 2, "disagree": 0}, "on_each_pair's_order": {"agree": 1, "disagree": 0}, "mean_difference": -0.04, "mean_absolute_difference_as_percent_of_the_mean_size": 5.4, "mean_absolute_difference_in_changes_between_members_as_percent_of_their_mean_size": 11.1}, "PBEsol against HSE06": {"on_each_member's_sign": {"agree": 2, "disagree": 0}, "on_each_pair's_order": {"agree": 1, "disagree": 0}, "mean_difference": 0.03, "mean_absolute_difference_as_percent_of_the_mean_size": 4.1, "mean_absolute_difference_in_changes_between_members_as_percent_of_their_mean_size": 0.0}}}]}